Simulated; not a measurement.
{"formula": "Y3AgGa2", "space_group": "P-3m1", "property": "plasma frequency and Fermi velocity", "method": {"name": "r²SCAN", "program": "The DFT code and BoltzTraP2 26.3.1", "known_error": "In our tests on 28 metals, its plasma frequencies missed the measured ones by 13% in the median and were mostly too high, most of all in the magnets Fe and FeSn, at 1.7 and 2.6 times the measured."}, "notes": ["BoltzTraP2 interpolated the bands from 1429 irreducible k-points. The sums over the Fermi surface are at 300 K, without spin–orbit coupling. The plasma frequency is Drude's, unscreened. All electrons are taken to have one mean free path λ, which isn't calculated. Correlations that make electrons heavier are left out."], "structure": {"cell": {"a": 5.08, "c": 12.474}, "sites": [["Y", "2c", 0, 0, 0.2464], ["Y", "2d", "1/3", "2/3", 0.0797], ["Y", "2d", "1/3", "2/3", 0.5823], ["Ag", "2d", "1/3", "2/3", 0.3253], ["Ga", "1a", 0, 0, 0], ["Ga", "1b", 0, 0, 0.5], ["Ga", "2d", "1/3", "2/3", 0.8257]], "relaxed_in": "r²SCAN", "starting_structure": "a calculated one from the Alexandria database"}, "values": {"plasma_frequency_eV": 2.38, "rms_fermi_velocity_1e5_m_per_s": 3.01, "resistivity_times_mean_free_path_1e-16_ohm_m2": 28.7, "lowest_plasma_frequency_eV": 2.14, "highest_plasma_frequency_eV": 2.49, "resistivity_times_mean_free_path_along_best_axis_1e-16_ohm_m2": 26.3, "resistivity_times_mean_free_path_along_worst_axis_1e-16_ohm_m2": 35.1}, "ground_state": {"method": "r²SCAN", "program": "dft", "energy_above_hull_meV_per_atom": 58, "magnetic_order": "none"}, "notes_on_the_results": {"notes": ["The plasma frequency is 2.49 eV in the ab plane and 2.14 along c, with a root mean square of 2.38. On their own k-mesh, these sums have 0.56 states per eV and atom at the Fermi level.", "The resistivity times λ is 26.3 × 10⁻¹⁶ Ω m² in the ab plane and 35.1 along c, with a harmonic mean of 28.7."]}, "run_times": {"this_property": ["r²SCAN single point with band energies, 9 runs (12 atoms, 243 k-points): from 8 s (bands at 31 k-points) to 54 s (bands at 1,429 k-points) on 16 vCPUs (AMD EPYC), summing to 3.5 min.", "BoltzTraP2, band interpolation and Boltzmann transport, 5 runs (12 atoms, 7 bands): from 2 s (31 irreducible k-points) to 13 s (1,429 irreducible k-points) on 4 vCPUs (Intel Xeon), summing to 27 s.", "Together these used 58 vCPU-minutes."]}}